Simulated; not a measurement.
{"property": "hyperfine couplings of a paramagnetic defect, as ESR and ENDOR would see them", "host": "α-Al₂O₃", "formula": "Al2O3", "defect": "C on a site of Al", "symbol": "C_Al", "charge": 3, "spin_S": "1", "method": "Every coupling is calculated by DFT, and not measured, in the plane-wave PAW program VASP 6.6.1 (a patched build), with the tensors as in Szász, Hornos, Marsman and Gali (Phys. Rev. B 88, 075202). Each is under its method's name: the screened hybrid HSE06; DD-PBE0, an unscreened hybrid with a share of 1/ε∞ = 0.322 of exact exchange (with ε∞ from r²SCAN in our DFT code); the meta-GGA r²SCAN; or the GGA PBEsol. With less exact exchange a trapped carrier tends to spread further. The cell has 190 sites, on r²SCAN's lattice from our DFT code, with the Γ point alone, a cutoff of 400 eV and the PAW files Al_GW, C and O. The starting structure and the spin came from an earlier search over sites, shapes and spins, in r²SCAN and HSE06 in our DFT code. HSE06 relaxed it at that spin, aiming at forces under 0.05 eV/Å. Each method was then made self-consistent at that one structure and spin, from HSE06's orbitals. The contact term includes VASP's perturbative term for the core's polarisation at C and O, which VASP finds with a GGA's potential in every method. It leaves out the frozen core's polarisation at Al. No zero-field splitting is given, since this method can't give one for spins on heavier atoms or on separate anions. The calculation is scalar-relativistic, with no spin–orbit coupling, and so has no g shift and no orbital term. It has no vibrations either. Nuclear spins, moments and abundances are from EasySpin's table, after Stone (IAEA INDC(NDS)-0658 and 0650).", "lab_check": "For nuclei other than transition-metal guests' own, the method passed its check against 73 measured couplings of 45 centres: HSE06's median error in a coupling's size was 7%, with 65 within 30%. DD-PBE0's was 7%, r²SCAN's 10% and PBEsol's 19%. HSE06's median error in 16 measured quadrupole couplings' sizes was 8%, and 58 of 71 centres had the point group of their source's model. Signs weren't checked, and many of the measured values were read from abstracts or from others' tables. Another 8 measured centres have no finished calculation.", "known_error": "In tests in HSE06 on a few centres, the largest coupling of the atom with the most spin changed by up to 7% in a cell twice as large (5 centres, in SiC, AlN, Si₃N₄ and HfO₂), by up to 3% with a higher cutoff and finer grids (9 centres), and by under 1% when relaxed further (10). In the first two of those tests, weaker couplings changed by up to 11% and 6%. All of those were at the Γ point. For five more centres in smaller cells of InGaZnO₄, In₂O₃ and ZnO, three of them at a mean-value point, the higher cutoff and finer grids changed none by over 4%. In narrower gaps the spin reaches further, and the errors are larger: for Se⁺ in Si, in PBEsol, 512 sites on a mesh changed the nearest Si's coupling by about 20%, and a weaker one by over a factor of two. Each PAW file was tested on a few small radicals or free ions, against all-electron X2C in PySCF in the same functional, with the coupling's operator by our own code. Each isotope below has VASP's error in a for the worst test with s-like spin, and for the worst with pure p or d spin, whose a comes from polarisation alone, where there was such a test. Those errors are percentages of the all-electron HSE06 value, and a positive one lies on the side away from zero. With p or d spin, much of r²SCAN's and PBEsol's difference from HSE06 in a is this error in the core's treatment, so b and the atoms' spins compare the functionals more fairly. The field gradients weren't tested in that way. Quadrupole couplings of B, Zn, Ga, Ge and In may be somewhat off. Searching 61 defects again, with three times the random moves, found a lower state at 7 of their 183 stable charges (4%).", "definitions": "Couplings are for H = S·A·I, with the state's whole spin S, and include the sign of the isotope's magnetic moment. The isotropic part a is the contact term. The axial part b is half of the dipolar principal value of largest size, so an axial tensor has a + 2b along its axis and a − b across it. At g = 2, 28.0 MHz splits a line by 1 mT. Vzz is the electric field gradient's principal value of largest size, and η is |Vxx − Vyy|/|Vzz|. In the methods other than HSE06, b and Vzz are from the principal values whose axes lie nearest to HSE06's. An atom's spin is the net spin, in electrons, of all the space that is nearer to it than to any other atom, so a vacancy's is shared among its neighbours. The parts by angular momentum are those within its PAW sphere, which misses much of a diffuse orbital and can take in some of a neighbour's. Places are in Å from the defect's middle. They and the axes are in the Cartesian frame of the primitive cell below. A small v is a vacancy.", "notes": ["The quadrupole coupling of Al may be somewhat too small, through its PAW file."], "structure_in_HSE06": {"in_words": "One C lies 0.80 Å from a 6-fold site of Al, with 3 O at 1.29 to 1.30 Å.", "atoms_as_element_x_y_z_spin": ["C 0.00 0.00 0.00 0.00", "O 0.65 1.12 -0.03 0.01", "O -1.29 -0.02 -0.02 0.01", "O 0.65 -1.12 0.05 0.02", "O -0.76 -1.42 2.33 0.76", "O 1.62 0.05 2.34 0.74"]}, "spin_on_all_atoms_by_element": {"HSE06": {"Al": -0.04, "C": 0.0, "O": 2.04}, "DD-PBE0": {"Al": -0.04, "C": 0.0, "O": 2.04}, "r²SCAN": {"Al": -0.04, "C": 0.0, "O": 2.04}, "PBEsol": {"Al": -0.02, "C": 0.0, "O": 2.02}}, "isotopes": {"¹³C": {"I": "1/2", "γ/2π_MHz/T": 10.708, "natural_abundance_percent": 1.07, "tests_on_radicals": {"with s-like spin": {"all_electron_a_in_HSE06_MHz": 288, "VASP's_error_percent": {"HSE06": 1, "r²SCAN": 9, "PBEsol": 5}}, "with pure p spin": {"all_electron_a_in_HSE06_MHz": 83.2, "VASP's_error_percent": {"HSE06": 5, "r²SCAN": 40, "PBEsol": 19}}, "VASP's_error_in_b_in_HSE06_percent": 3}}, "¹⁷O": {"I": "5/2", "γ/2π_MHz/T": -5.774, "Q_barn": -0.0256, "natural_abundance_percent": 0.038, "tests_on_radicals": {"with s-like spin": {"all_electron_a_in_HSE06_MHz": -275, "VASP's_error_percent": {"HSE06": 3, "r²SCAN": 15, "PBEsol": 6}}, "with pure p spin": {"all_electron_a_in_HSE06_MHz": -58.8, "VASP's_error_percent": {"HSE06": 5, "r²SCAN": 69, "PBEsol": 19}}, "VASP's_error_in_b_in_HSE06_percent": 2}}, "²⁷Al": {"I": "5/2", "γ/2π_MHz/T": 11.103, "Q_barn": 0.1466, "natural_abundance_percent": 100.0, "tests_on_radicals": {"with s-like spin": {"all_electron_a_in_HSE06_MHz": 640, "VASP's_error_percent": {"HSE06": -1, "r²SCAN": -5, "PBEsol": 0}}, "with pure p spin": {"all_electron_a_in_HSE06_MHz": -118, "VASP's_error_percent": {"HSE06": 4, "r²SCAN": 11, "PBEsol": -4}}, "VASP's_error_in_b_in_HSE06_percent": 0}}}, "about_the_shells": "No symmetry was imposed on the runs. The approximate point group has those of the crystal's operations that keep the nearby atoms within 0.07 Å (0.2 Å in a flexible network, if its bonds match), and the main spins and their couplings within 15%, in HSE06 or on a mesh if one was run. Spins and tensors are averaged over it, since the supercell and its k-point often have less symmetry than the defect. Where they split like nuclei by more than that, the group found is too low. A shell is the nuclei of one element that lie about as far from the defect's middle and whose principal values match within about 5% of the largest, by symmetry or by chance. Its values are their mean, and its place, neighbours and axis are those of one of them. Only the defect's own atoms, those with the most spin and the most strongly coupled are given, and none that lies nearly as close to the defect's image in the next cell. The values are for one frozen structure, whose spin can be gathered on fewer atoms than ESR finds. A real centre that hops or tunnels between like distortions shows their average, and one on another of the host's sites may differ.", "approximate_point_group": "C1", "shells": [{"nucleus": "¹³C", "count": 1, "role": "the defect's own", "place_Å": "0.00 0.00 0.00", "from_the_nearest_atom_with_the_most_spin_Å": 2.84, "neighbours": "3 O at 1.29 to 1.30 Å", "spin_on_each_atom": {"HSE06": 0.001, "DD-PBE0": 0.001, "r²SCAN": 0.001, "PBEsol": 0.001}, "spin_in_its_sphere_in_HSE06": {"p": 0.001}, "isotropic_a_MHz": {"HSE06": -0.1, "DD-PBE0": -0.09, "r²SCAN": -0.05, "PBEsol": -0.34}, "core's_part_of_a_in_HSE06_MHz": -0.11, "axial_b_MHz": {"HSE06": 0.55, "DD-PBE0": 0.57, "r²SCAN": 0.49, "PBEsol": 0.39}, "principal_values_in_HSE06_MHz": [0.99, -0.88, -0.41], "axis_of_b_in_HSE06": "0.13 -0.28 0.95"}, {"nucleus": "¹⁷O", "count": 2, "role": "the one with the most spin in HSE06", "place_Å": "-0.76 -1.42 2.33", "neighbours": "3 Al at 1.88 to 2.00 Å", "spin_on_each_atom": {"HSE06": 0.749, "DD-PBE0": 0.793, "r²SCAN": 0.664, "PBEsol": 0.558}, "spin_in_its_sphere_in_HSE06": {"s": 0.012, "p": 0.618}, "isotropic_a_MHz": {"HSE06": -25.8, "DD-PBE0": -29.4, "r²SCAN": -43.3, "PBEsol": -12.0}, "core's_part_of_a_in_HSE06_MHz": 49.3, "axial_b_MHz": {"HSE06": -58.2, "DD-PBE0": -61.4, "r²SCAN": -51.8, "PBEsol": -41.9}, "principal_values_in_HSE06_MHz": [-142, 33.0, 31.6], "axis_of_b_in_HSE06": "0.08 -0.61 0.79", "quadrupole_coupling_eQVzz/h_MHz": {"HSE06": -11.9, "DD-PBE0": -12.8, "r²SCAN": -10.1, "PBEsol": -7.46}, "η_in_HSE06": 0.22}, {"nucleus": "¹⁷O", "count": 1, "place_Å": "3.08 -0.09 4.25", "from_the_nearest_atom_with_the_most_spin_Å": 2.41, "neighbours": "4 Al at 1.88 to 2.05 Å", "spin_on_each_atom": {"HSE06": 0.199, "DD-PBE0": 0.173, "r²SCAN": 0.217, "PBEsol": 0.224}, "spin_in_its_sphere_in_HSE06": {"s": 0.005, "p": 0.176}, "isotropic_a_MHz": {"HSE06": -15.0, "DD-PBE0": -15.9, "r²SCAN": -19.1, "PBEsol": -9.69}, "core's_part_of_a_in_HSE06_MHz": 14.3, "axial_b_MHz": {"HSE06": -17.1, "DD-PBE0": -15.2, "r²SCAN": -18.3, "PBEsol": -18.0}, "principal_values_in_HSE06_MHz": [-49.3, 2.2, 2.01], "axis_of_b_in_HSE06": "0.61 -0.16 0.78", "quadrupole_coupling_eQVzz/h_MHz": {"HSE06": -1.67, "DD-PBE0": -1.26, "r²SCAN": -1.93, "PBEsol": -1.92}, "η_in_HSE06": 0.67}, {"nucleus": "¹⁷O", "count": 1, "place_Å": "-1.64 -2.65 4.25", "from_the_nearest_atom_with_the_most_spin_Å": 2.44, "neighbours": "4 Al at 1.87 to 2.06 Å", "spin_on_each_atom": {"HSE06": 0.162, "DD-PBE0": 0.138, "r²SCAN": 0.184, "PBEsol": 0.195}, "spin_in_its_sphere_in_HSE06": {"s": 0.004, "p": 0.143}, "isotropic_a_MHz": {"HSE06": -11.6, "DD-PBE0": -12.2, "r²SCAN": -15.0, "PBEsol": -7.1}, "core's_part_of_a_in_HSE06_MHz": 11.7, "axial_b_MHz": {"HSE06": -14.1, "DD-PBE0": -12.3, "r²SCAN": -15.6, "PBEsol": -15.7}, "principal_values_in_HSE06_MHz": [-39.8, 2.51, 2.46], "axis_of_b_in_HSE06": "-0.45 -0.44 0.78", "quadrupole_coupling_eQVzz/h_MHz": {"HSE06": -1.11, "DD-PBE0": -0.89, "r²SCAN": -1.39, "PBEsol": -1.5}, "η_in_HSE06": 0.95}, {"nucleus": "²⁷Al", "count": 1, "place_Å": "2.43 -1.48 3.02", "from_the_nearest_atom_with_the_most_spin_Å": 1.85, "neighbours": "6 O at 1.83 to 1.99 Å", "spin_on_each_atom": {"HSE06": -0.009, "DD-PBE0": -0.009, "r²SCAN": -0.008, "PBEsol": -0.004}, "spin_in_its_sphere_in_HSE06": {"s": -0.003, "p": -0.005, "d": -0.001}, "isotropic_a_MHz": {"HSE06": -14.3, "DD-PBE0": -14.7, "r²SCAN": -12.6, "PBEsol": -10.7}, "axial_b_MHz": {"HSE06": 0.62, "DD-PBE0": 0.66, "r²SCAN": 0.49, "PBEsol": 0.41}, "principal_values_in_HSE06_MHz": [-15.2, -14.6, -13.0], "axis_of_b_in_HSE06": "0.69 -0.58 0.43", "quadrupole_coupling_eQVzz/h_MHz": {"HSE06": -2.46, "DD-PBE0": -2.32, "r²SCAN": -2.73, "PBEsol": -3.22}, "η_in_HSE06": 0.99}, {"nucleus": "²⁷Al", "count": 1, "place_Å": "-2.50 -1.39 3.03", "from_the_nearest_atom_with_the_most_spin_Å": 1.88, "neighbours": "6 O at 1.83 to 1.99 Å", "spin_on_each_atom": {"HSE06": -0.009, "DD-PBE0": -0.009, "r²SCAN": -0.008, "PBEsol": -0.005}, "spin_in_its_sphere_in_HSE06": {"s": -0.003, "p": -0.005, "d": -0.002}, "isotropic_a_MHz": {"HSE06": -12.7, "DD-PBE0": -12.9, "r²SCAN": -11.5, "PBEsol": -9.86}, "axial_b_MHz": {"HSE06": 0.62, "DD-PBE0": 0.66, "r²SCAN": 0.48, "PBEsol": 0.43}, "principal_values_in_HSE06_MHz": [-13.5, -13.2, -11.5], "axis_of_b_in_HSE06": "0.90 0.15 -0.42", "quadrupole_coupling_eQVzz/h_MHz": {"HSE06": -2.23, "DD-PBE0": -2.4, "r²SCAN": -2.0, "PBEsol": -2.18}, "η_in_HSE06": 0.76}, {"nucleus": "²⁷Al", "count": 1, "place_Å": "-0.05 0.05 3.50", "from_the_nearest_atom_with_the_most_spin_Å": 2.0, "neighbours": "6 O at 1.84 to 2.03 Å", "spin_on_each_atom": {"HSE06": -0.01, "DD-PBE0": -0.011, "r²SCAN": -0.011, "PBEsol": -0.008}, "spin_in_its_sphere_in_HSE06": {"s": -0.003, "p": -0.005, "d": -0.003}, "isotropic_a_MHz": {"HSE06": -10.7, "DD-PBE0": -10.9, "r²SCAN": -10.5, "PBEsol": -10.2}, "axial_b_MHz": {"HSE06": -0.42, "DD-PBE0": -0.47, "r²SCAN": -0.29, "PBEsol": -0.19}, "principal_values_in_HSE06_MHz": [-11.6, -10.5, -10.1], "axis_of_b_in_HSE06": "-0.37 0.67 -0.64", "quadrupole_coupling_eQVzz/h_MHz": {"HSE06": 5.37, "DD-PBE0": 5.58, "r²SCAN": 4.75, "PBEsol": 4.45}, "η_in_HSE06": 0.68}, {"nucleus": "¹⁷O", "count": 1, "place_Å": "-0.77 1.25 2.27", "from_the_nearest_atom_with_the_most_spin_Å": 2.67, "neighbours": "3 Al at 1.79 to 1.86 Å", "spin_on_each_atom": {"HSE06": 0.043, "DD-PBE0": 0.033, "r²SCAN": 0.085, "PBEsol": 0.132}, "spin_in_its_sphere_in_HSE06": {"s": 0.002, "p": 0.039}, "isotropic_a_MHz": {"HSE06": -4.64, "DD-PBE0": -4.39, "r²SCAN": -7.63, "PBEsol": -5.46}, "core's_part_of_a_in_HSE06_MHz": 3.11, "axial_b_MHz": {"HSE06": -3.19, "DD-PBE0": -2.59, "r²SCAN": -5.79, "PBEsol": -8.69}, "principal_values_in_HSE06_MHz": [-11.0, -2.33, -0.57], "axis_of_b_in_HSE06": "-0.41 0.86 0.31", "quadrupole_coupling_eQVzz/h_MHz": {"HSE06": 3.69, "DD-PBE0": 3.76, "r²SCAN": 3.09, "PBEsol": 2.44}, "η_in_HSE06": 0.32}], "agreement_between_methods": {"about": "Each is against HSE06. The overlap is 1 − Σ|s − s′|/Σ(|s| + |s′|) over all atoms, and is 1 where their spins are the same. The counts and the mean are over the shells above that have a principal value of 5 MHz or more in HSE06, and the mean is of the changes' sizes, in the principal value whose axis lies nearest to that of HSE06's largest.", "DD-PBE0": {"overlap_of_the_atoms'_spins": 0.96, "shells_with_the_same_sign_of_a": "7 of 7", "same_strongest_shell": true, "mean_change_in_the_largest_principal_value_percent": 6}, "r²SCAN": {"overlap_of_the_atoms'_spins": 0.92, "shells_with_the_same_sign_of_a": "7 of 7", "same_strongest_shell": true, "mean_change_in_the_largest_principal_value_percent": 19}, "PBEsol": {"overlap_of_the_atoms'_spins": 0.82, "shells_with_the_same_sign_of_a": "7 of 7", "same_strongest_shell": true, "mean_change_in_the_largest_principal_value_percent": 30}}, "host_crystal": {"space_group": "R-3c", "primitive_cell_Å": ["-4.7596 0.0000 0.0000", "2.3798 -4.1219 0.0000", "-2.3798 1.3740 4.3321"], "supercell_matrix": [[-2, -3, -1], [0, 2, -1], [3, 0, -1]], "nearest_image_Å": 12.7}, "run_times": ["a rough start in PBEsol or PBEsol+U, an HSE06 relaxation, and the couplings in HSE06 and then in the three other methods, in VASP (190 atoms): 7,167 s on 16 vCPUs (AMD EPYC)."]}